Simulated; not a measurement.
{"property": "capture of carriers at a defect's level", "host": "wurtzite AlN", "formula": "AlN", "space_group": "P6_3mc", "defect": "Si on a site of Al next to an interstitial N", "symbol": "Si_Al–N_i", "level": "(-1/-2)", "method": "Every value is calculated by DFT, and not measured, in our plane-wave PAW DFT code. Each is under its method's name: the screened hybrid HSE06; DD-r²SCAN, which is r²SCAN with a share of 1/ε∞ = 0.236 of unscreened exact exchange; the middle-range hybrid HISS; or plain r²SCAN, whose gap is too narrow. The cell has 160 sites, on r²SCAN's lattice, with one mean-value k-point and smooth cutoffs centred on 480 eV (HSE06 and HISS) and 510 eV (DD-r²SCAN and r²SCAN). Each charge's start came from a search of many sites, shapes and spins in r²SCAN and HSE06, on an earlier build. HSE06 relaxed those starts. To find two states that a downhill path joins, one charge's structure is then given the other charge and relaxed. Each method relaxed both states at those spins, and followed each along the line through the minima, with closed shells kept unpolarised. Lower electronic states were searched for at both minima's structures, and not at the other points. The points take a looser SCF tolerance than the default, which moved a test's energy by under 0.2 meV. Where the carrier leaves its orbital on the defect, the difference of the two curves is extended as a straight line. Levels have Kumagai and Oba's correction (Phys. Rev. B 89, 195205), and count from that method's own band edges. The ions beyond the cell are added, as a second vibration that a point charge displaces, to the relaxation energies, Huang–Rhys factors, light, barriers and cross-sections. Cross-sections follow Alkauskas, Yan and Van de Walle (Phys. Rev. B 90, 075202), on each method's anharmonic curves. All take HSE06's electron–phonon coupling with the bands within 26 meV of the edge, uncorrected for the cell's charge, and a point charge's Sommerfeld factor at HSE06's harmonic mean mass. That analysis is by our own code. There is no spin–orbit coupling, dispersion term, vibrational entropy or narrowing of the gap by vibrations.", "lab_check": {"result": "This kind missed most of the marks that were set before it was compared with measurements. Only its levels passed. The figures are HSE06's, mostly for Si, Ge and GaN, and no gate oxide or silicon nitride was checked.", "levels": "Passed in HSE06 and DD-r²SCAN, and missed in the other two. 55 of 57 were found, and missed by 0.13 eV on average (10% of the gap), and by up to 0.67. DD-r²SCAN's missed by 0.13, HISS's by 0.18 and r²SCAN's by 0.28. Differences within a host missed by 0.14 eV, which is 90% of their mean size, though those over 0.2 eV had the right sign in 93% of pairs. The only three in oxides (Ga₂O₃ and ZnO) were all about 0.4 eV too shallow (34 to 71% of their depth). HSE06's gaps of GaN and AlN are 8% too narrow, and the other hybrids' 5 to 16% too wide. Oxides' gaps may be further off.", "relaxation_energies": "Missed. 20 were too large by 0.17 eV on average (53% of the measured mean), as an offset and not a factor, and the other hybrids' were larger still. In GaN about 0.07 eV of that comes from how the measured ones are defined. Changes within a host were good to 28%, and those over 0.1 eV had the right sign in 96% of pairs. Ten phonon energies were 37% too low, largely as they leave out the ions beyond the cell.", "light": "Missed. All 16 energies were too low, by 0.45 eV on average (17%; DD-r²SCAN's missed by 12% and HISS's by 11%) and by up to 1.3 in ZnO, though changes over 0.2 eV within a host all had the right sign. Ten widths in GaN were within 11% on average, but their order was unreliable.", "cross_sections": "Missed badly. 30 of 44 got a value. The 16 that release under three times their relaxation energy were off by a median factor of 10, and by up to 10⁵. The other 14 were off by a median factor of about 6,000, and by up to 10¹⁰ or more, nearly all too low, as were all 7 at attractive centres.", "barriers": "Missed. The cross-sections' own had a value for only 11, which missed by 0.02 eV on average, or as much as their size. Of the 16 classical barriers on the curves, 8 were under 0.1 eV, and the rest were 0.12 to 2.3 eV. So a high barrier or a small cross-section here doesn't show that the real capture is slow."}, "known_error": "A random sample, of 69 levels of 25 defects, was repeated in HSE06 in a cell about twice as large, at one k-point. In gaps over 2 eV the levels moved by 0.3% of the gap on average, the relaxation energies by 1.5% of their mean and the barriers by 5% of theirs. In narrower gaps those were 1.3%, 7% and 27%, the last mostly in a few cases. Cross-sections typically moved under twofold, but at worst by over 10⁵ (in Ge). By the later, fuller set of those repeats, about one in nine distances between the minima, and one in seven Huang–Rhys factors, moved by 10% or more. Searching 26 crossings in all coordinates changed their barriers by about 20% of their mean, and lowered 5 by over 0.1 eV. In a small cell, VASP's HSE06 repeated 172 sums of the two relaxation energies to 0.3% of their mean in the wider gaps, and to 0.5% in the narrower. In one more it ended in another electronic state, and was 55% higher. A barrier that rests on an extended curve is rough. Searching 61 defects again, with three times the random moves, found a lower state at 7 of their 183 stable charges (4%).", "definitions": "Q is the mass-weighted distance along the straight line from the higher charge's minimum (x = 0) to the lower's (x = 1). A charge's relaxation energy is its energy at the other's structure above its own minimum. Its phonon energy is from the cell's curvature along Q about that minimum, and its Huang–Rhys factor counts the phonons in its relaxation. A barrier on the curves is the least classical energy at which the two states meet, with the carrier at its band's edge. Tunnelling or a crossing off the line can make a real activation energy far lower, and a repulsive centre's field adds to it. Marcus's is (released − λ)²/4λ, for the mean relaxation energy λ, where the two are within twofold. A capture is inverted if it releases more than the final charge's relaxation energy. Light's energies are vertical ones, between the level and that band's edge. They're given where they lie in the gap and both charges keep the carrier on the defect, and don't show that it glows. A width is at half height, for a Gaussian. It takes one vibration along the line for all those in the cell, and so is narrower than they would give wherever soft and stiff ones both take part. A cross-section is for direct capture by many phonons alone, into one final structure, and is the coefficient over √(3kT/m), with the density-of-states mass. It leaves out capture through excited or hydrogen-like states, other vibrations, Auger capture and light, so a real one can be far larger. The carrier is taken to be in its band, though many oxides trap holes by themselves. A host's atom between the sites, with an empty site beside it, has sometimes just swung aside by about 1 Å, with its bonds whole. A small v is a vacancy.", "notes_with_values_in_HSE06_unless_they_name_another_method": ["Some of these results are doubtful; see the notes after them."], "band_gap_eV": {"HSE06": 5.59, "DD-r²SCAN": 6.65, "HISS": 6.62, "r²SCAN": 4.91}, "level_above_valence_band_eV": {"HSE06": 3.75, "DD-r²SCAN": 4.3, "HISS": 4.21, "r²SCAN": 3.29}, "distance_between_the_minima_u½Å": {"HSE06": 2.1, "DD-r²SCAN": 2.2, "HISS": 2.21, "r²SCAN": 2.12}, "longest_move_of_an_atom_Å": {"HSE06": 0.34, "DD-r²SCAN": 0.36, "HISS": 0.36, "r²SCAN": 0.35}, "part_of_each_relaxation_energy_from_ions_beyond_the_cell_eV": 0.2, "states": [{"charge": -1, "net_spin_μB": 1, "structure_in_HSE06": "One N lies between the sites, with 1 Si at 1.65 Å, 4 Al at 1.95 to 2.52 Å and 3 N at 2.04 to 2.52 Å. One Si lies on a 4-fold site of Al, with 4 N at 1.65 to 1.80 Å. Those two atoms are 1.65 Å apart. Of the host's other atoms, these have drawn together: Al–N from 3.08 to 1.97 Å.", "relaxation_energy_eV": {"HSE06": 1.4, "DD-r²SCAN": 1.5, "HISS": 1.56, "r²SCAN": 1.32}, "phonon_energy_meV": {"HSE06": 50, "DD-r²SCAN": 50, "HISS": 51, "r²SCAN": 48}, "Huang_Rhys_factor": {"HSE06": 26.0, "DD-r²SCAN": 28.0, "HISS": 28.0, "r²SCAN": 25.0}}, {"charge": -2, "net_spin_μB": 0, "structure_in_HSE06": "One N lies between the sites, with 4 Al at 1.74 to 1.89 Å. One N lies between the sites, with 1 Si at 1.66 Å, 4 Al at 2.03 to 2.12 Å and 5 N at 2.36 to 2.49 Å. One Si lies 0.34 Å from a 4-fold site of Al, with 4 N at 1.66 to 1.82 Å. A 4-fold site of N is empty, 1.00 Å from the N, 1.51 Å from the N and 2.19 Å from the Si.", "relaxation_energy_eV": {"HSE06": 1.7, "DD-r²SCAN": 1.82, "HISS": 1.88, "r²SCAN": 1.64}, "phonon_energy_meV": {"HSE06": 57, "DD-r²SCAN": 57, "HISS": 57, "r²SCAN": 56}, "Huang_Rhys_factor": {"HSE06": 28.0, "DD-r²SCAN": 30.0, "HISS": 31.0, "r²SCAN": 28.0}}], "electron_capture": {"reaction": "Si_Al–N_i(-1) + e⁻ → Si_Al–N_i(-2)", "centre": "repulsive", "energy_released_eV": {"HSE06": 1.85, "DD-r²SCAN": 2.34, "HISS": 2.4, "r²SCAN": 1.62}, "barrier_on_the_curves_eV": {"HSE06": 0.0, "DD-r²SCAN": 0.04, "HISS": 0.03, "r²SCAN": 0.0}, "Marcus's_barrier_eV": {"HSE06": 0.01, "DD-r²SCAN": 0.07, "HISS": 0.07, "r²SCAN": 0.0}, "emitted_light_eV": {"HSE06": 0.14, "DD-r²SCAN": 0.52, "HISS": 0.52}, "absorbed_light_that_frees_the_carrier_eV": {"HSE06": 3.24, "DD-r²SCAN": 3.84, "HISS": 3.96, "r²SCAN": 2.94}, "direct_multiphonon_cross_section_at_300_K_cm²": {"HSE06": 8.1e-18, "DD-r²SCAN": 4e-18, "HISS": 4.1e-18, "r²SCAN": 8.6e-18}, "its_range_among_the_hybrids_in_decades": 0.3, "in_HSE06": {"coupling_eV_per_u½Å": 0.017, "coupling_taken_at": "Si_Al–N_i(-2)", "Sommerfeld_factor_at_300_K": 0.0077, "coefficient_at_300_K_cm³_per_s": 1.7e-10, "cross_section_cm²": {"150 K": 2.1e-18, "450 K": 1.4e-17}, "its_activation_energy_near_300_K_eV": 0.04}}, "hole_capture": {"reaction": "Si_Al–N_i(-2) + h⁺ → Si_Al–N_i(-1)", "centre": "attractive", "energy_released_eV": {"HSE06": 3.75, "DD-r²SCAN": 4.3, "HISS": 4.21, "r²SCAN": 3.29}, "barrier_rests_on_an_extended_curve_in": "HSE06 and r²SCAN", "barrier_on_the_curves_eV": {"DD-r²SCAN": "not found, as too few points count", "HISS": "not found, as too few points count"}, "Marcus's_barrier_eV": {"HSE06": 0.78, "DD-r²SCAN": 1.05, "HISS": 0.9, "r²SCAN": 0.55}, "emitted_light_eV": {"HSE06": 2.35, "DD-r²SCAN": 2.8, "HISS": 2.65, "r²SCAN": 1.96}, "its_width_at_0_K_eV": {"HSE06": 0.61, "DD-r²SCAN": 0.63, "HISS": 0.64, "r²SCAN": 0.58}, "absorbed_light_that_frees_the_carrier_eV": {"HSE06": 5.45, "DD-r²SCAN": 6.13, "HISS": 6.1}, "doubts_on_the_cross_section": "An attractive centre often captures much faster through its hydrogen-like states.", "direct_multiphonon_cross_section_at_300_K_cm²": {"HSE06": 7.9e-23, "r²SCAN": 1.3e-20}, "in_HSE06": {"coupling_eV_per_u½Å": 0.096, "coupling_taken_at": "Si_Al–N_i(-1)", "Sommerfeld_factor_at_300_K": 32.0, "coefficient_at_300_K_cm³_per_s": 7.4e-16, "cross_section_cm²": {"150 K": 5.4e-23, "450 K": 2.8e-22}, "its_activation_energy_near_300_K_eV": 0.05}}, "agreement_between_methods": {"the_level_lies": {"in the gap's upper half": "HSE06, DD-r²SCAN, HISS and r²SCAN"}, "the_lower_barrier_on_the_curves_is": {"the electron's": "HSE06 and r²SCAN"}, "the_electron's_capture_is": {"inverted": "HSE06, DD-r²SCAN and HISS", "not inverted": "r²SCAN"}, "the_hole's_capture_is": {"inverted": "HSE06, DD-r²SCAN, HISS and r²SCAN"}, "range_of_λ_among_the_hybrids_as_percent_of_its_mean": 10}, "atoms_in_HSE06": {"orbital_that_takes_the_carrier": "By Löwdin's projections at x = 0.5 and one k-point, which can make like atoms differ, it has 45% on N5 (mostly p), 27% on N1 (mostly p) and 8% on N8 (mostly p), and 3% on the half of the atoms that is furthest from the defect.", "bonds_and_near_distances_that_change_most_Å_from_-1_to_-2": ["Al4–N1 2.522 → 2.118", "Al3–N1 2.497 → 2.099", "N1–N5 2.04 → 2.36", "Al4–N7 1.950 → 2.050", "N6–Al3 1.947 → 2.037", "Al5–N5 1.973 → 1.888", "Al2–N1 1.955 → 2.034"], "columns": "atom | place at x = 0, in Å from the defect's middle | move to x = 1, in Å | moments at x = 0 and 1, in μB | Bader charges likewise", "nearest_atoms": ["N1 | -0.34 -0.20 0.72 | -0.25 -0.14 -0.19 | 0.28 0.00 | -2.10 -2.43", "Si1 | 0.34 0.20 -0.72 | -0.04 -0.02 -0.04 | 0.04 0.00 | 3.11 3.10", "N2 | 0.50 -1.49 -1.26 | 0.05 -0.01 -0.06 | 0.01 0.00 | -2.46 -2.46", "N3 | -1.05 1.18 -1.25 | 0.02 0.05 -0.05 | 0.01 0.00 | -2.46 -2.46", "N4 | 1.87 1.09 -1.05 | -0.01 -0.01 0.02 | 0.00 0.00 | -2.46 -2.46", "Al1 | 0.40 -1.44 2.03 | -0.05 0.05 -0.04 | 0.02 0.00 | 2.50 2.50", "Al2 | -1.05 1.07 2.03 | 0.02 -0.07 -0.04 | 0.02 0.00 | 2.50 2.50", "N5 | 0.69 0.40 2.38 | -0.04 -0.02 0.03 | 0.42 0.00 | -2.04 -2.45", "Al3 | -1.06 -2.32 -0.39 | 0.02 0.12 0.06 | 0.01 0.00 | 2.48 2.49", "Al4 | -2.56 0.25 -0.40 | 0.12 -0.05 0.06 | 0.01 0.00 | 2.48 2.49", "Al5 | 0.48 0.28 4.33 | 0.03 0.02 -0.05 | 0.03 0.00 | 2.50 2.50", "N6 | -1.07 -4.16 -1.04 | 0.01 0.04 0.02 | 0.00 0.00 | -2.48 -2.47", "N7 | -4.16 1.14 -1.05 | 0.03 -0.01 0.02 | 0.00 0.00 | -2.48 -2.47", "N8 | 2.17 1.27 4.11 | 0.05 0.03 0.04 | 0.06 0.00 | -2.44 -2.48"]}, "curves_in_HSE06": {"columns": "x | Q in u½Å | the cell's energy in eV above its own minimum, of Si_Al–N_i(-1) | of Si_Al–N_i(-2). Brackets mark a point that the curve leaves out, as one charge's electrons are changing their state there or before it, and a dash one that wasn't obtained.", "points": ["-1.40 | -2.94 | (1.818) | –", "-0.99 | -2.07 | 1.371 | (4.591)", "-0.66 | -1.38 | 0.609 | (3.779)", "-0.33 | -0.70 | 0.152 | 2.597", "0.00 | 0.00 | 0.000 | 1.503", "0.25 | 0.52 | 0.080 | 0.861", "0.50 | 1.05 | 0.313 | 0.392", "0.75 | 1.57 | 0.687 | 0.101", "1.00 | 2.10 | 1.200 | 0.000", "1.30 | 2.72 | 1.997 | 0.160", "1.57 | 3.29 | 2.937 | 0.631", "1.82 | 3.82 | (4.065) | 1.440", "2.06 | 4.32 | (5.392) | 2.648"]}, "host_crystal": {"primitive_cell_Å": ["3.1071 0.0000 0.0000", "-1.5536 2.6908 0.0000", "0.0000 0.0000 4.9789"], "supercell_matrix": [[-4, 0, 0], [1, -2, 2], [2, 5, 0]], "nearest_image_Å": 12.4, "means_over_directions_in_r²SCAN": {"optical_permittivity": 4.24, "static_permittivity": 8.23, "mean_longitudinal_optical_phonon_meV": 113}, "masses_of_one_band_and_valley_in_HSE06": {"electron": {"density_of_states": 0.3, "harmonic_mean": 0.3}, "hole": {"density_of_states": 1.6, "harmonic_mean": 0.64}}}, "notes_on_the_results": {"notes_with_values_in_HSE06_unless_they_name_another_method": ["This Si_Al–N_i(-1) lies 0.08 eV above the lowest that was found at that charge, and so is metastable. The level between the two charges' lowest states is at 3.83 eV from the valence band's edge.", "Si_Al–N_i(-1) is never the lowest charge (a negative U), by at least 0.79 eV: 0 and -2 are equal at 4.62 eV from the valence band's edge."]}, "run_times": ["HSE06 relaxation and search for lower electronic states in our DFT code, 4 runs (161 atoms): 15 to 20 s each on one H100.", "HSE06 in our DFT code: both charges' relaxations, the points of both curves, and the searches for lower electronic states (161 atoms): 129 s on one H100.", "HSE06 relaxation of the perfect supercell, and band edges in the primitive cell, in our DFT code (160 atoms): 16 s on one H200.", "HSE06 electron–phonon couplings with the band edges in our DFT code (161 atoms): 111 s on one H100.", "DD-r²SCAN in our DFT code: both charges' relaxations, the points of both curves, and the searches for lower electronic states (161 atoms): 170 s on one H100.", "DD-r²SCAN relaxation of the perfect supercell, and band edges in the primitive cell, in our DFT code (160 atoms): 17 s on one H200.", "HISS in our DFT code: both charges' relaxations, the points of both curves, and the searches for lower electronic states (161 atoms): 165 s on one H100.", "HISS relaxation of the perfect supercell, and band edges in the primitive cell, in our DFT code (160 atoms): 34 s on one H200.", "r²SCAN in our DFT code: both charges' relaxations, the points of both curves, and the searches for lower electronic states (161 atoms): 559 s on 32 vCPUs (Intel Xeon 6975P-C).", "r²SCAN relaxation of the perfect supercell, and band edges in the primitive cell, in our DFT code (160 atoms): 12 s on one H200."]}